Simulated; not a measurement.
{"formula": "Sr3VO6", "space_group": "Cmc2_1", "property": "a calculation that gave no result", "of": {"calculation": "a fit to the energies of spin orders", "settings": {"transition": "Néel"}}, "method": {"name": "a fit to the energies of spin orders, for the crystal as relaxed in r²SCAN", "program": "The DFT code for the ground state"}, "notes": ["The remaining notes are on the crystal's structure and ground state.", "Where the moments lie on non-metals, the gap in r²SCAN can be far narrower than a hybrid functional's.", "r²SCAN can choose the wrong magnetic order, or give one to a crystal that really has none."], "caution": "The crystal's structure or ground state is in some doubt; see the notes after the results.", "structure": {"cell": {"a": 9.894, "b": 12.389, "c": 5.439}, "sites": [["Sr", "4a", 0, 0.1039, 0], ["Sr", "8b", 0.1938, 0.3912, 0.0339], ["V", "4a", 0, 0.3047, 0.5765], ["O", "4a", 0, 0.2939, 0.2601], ["O", "4a", 0, 0.4352, 0.6798], ["O", "8b", 0.1382, 0.2445, 0.7071], ["O", "8b", 0.1626, 0.0091, 0.2682]], "relaxed_in": "r²SCAN", "starting_structure": "a calculated one from the Alexandria database"}, "ground_state": {"method": "r²SCAN", "program": "dft", "energy_above_hull_meV_per_atom": 79, "magnetic_order": "antiferromagnetic"}, "notes_on_the_results": {"notes": ["The calculation in r²SCAN gave no ordering temperature. The couplings were to be fitted to the energies of collinear orders. 15 runs were made, in cells of up to 40 atoms, of which 3 are left out, for moments that changed their sizes or directions. The k-meshes have 16 to 32 points. The order's distortion, which is averaged out of the structure, is left out of these runs too. It lowers the calculated order, so the model can understate that order's stability and its ordering temperature. That leaves too few to fix the couplings, so there are no values. Spins that turn over or change size with their order don't follow a Heisenberg model.", "The remaining notes are on the crystal's structure and ground state.", "In its magnetic order, a distortion strains the crystal by up to 0.4% and shifts atoms by up to 0.08 Å, which is averaged out in the structure that is given."]}, "run_times": {"this_calculation": ["r²SCAN single point, 12 runs (40 atoms, spin-polarised): from 26 s to 2.0 min (both of those: 16 k-points) on 16 vCPUs (AMD EPYC), summing to 9.4 min.", "r²SCAN single point, 6 runs (20 atoms, 32 k-points, spin-polarised): 41 s to 3.8 min each on 4 vCPUs (AMD EPYC), summing to 12 min.", "Together these used 3.3 vCPU-hours."]}}